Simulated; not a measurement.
{"formula": "Cu2Ag2Au5", "space_group": "C2/m", "property": "relaxed structure and formation energy", "method": {"name": "r²SCAN", "program": "dft", "known_error": "On alloys and other crystals with few anions or none in our tests, it missed measured formation enthalpies by 0.05 eV per atom and volumes by 1.5% on average. Its competing phases and elements may have used any of our builds. Put on one zero, their energies agreed within 0.13 meV per atom in nine of ten, but about one magnetic run in fifty ended in another state."}, "notes": ["A learned potential took the relaxation's first steps, and DFT finished it. No distortion of lower symmetry was looked for, except any that an order of spins or orbitals brings, so the crystal may be unstable against one.", "The values with spin–orbit coupling rest on a further run, with no atom moved. All the others leave it out.", "The hull is built from a list of measured and predicted phases of these elements, in the same method. Most of those were relaxed by a learned potential and then loosely by DFT, which in a few left the potential's cell as it was.", "In our tests the cohesive energies of 22 transition metals missed by 0.4 eV per atom on average, and a compound carries its elements' errors in proportion.", "The states at the Fermi level are averaged over about 0.1 eV.", "A label such as Au1 counts that element's sites, in the structure's order.", "The formation energy is relative to fcc Cu, fcc Ag and fcc Au.", "Our list of phases has no other structure of this formula, so none was compared."], "structure": {"cell": {"a": 4.839, "b": 8.626, "c": 7.163, "beta": 101.94}, "sites": [["Cu", "4i", 0.2278, 0, 0.6645], ["Ag", "4g", 0, 0.3364, 0], ["Au", "2a", 0, 0, 0], ["Au", "8j", 0.2376, 0.3378, 0.663]], "relaxed_in": "r²SCAN", "before_relaxation": {"source": "a calculated one from the Alexandria database", "space_group": "C2/m", "cell": {"a": 4.894, "b": 8.727, "c": 7.282, "beta": 102.02}, "sites": [["Cu", "4i", 0.2218, 0, 0.6636], ["Ag", "4g", 0, 0.3361, 0], ["Au", "2a", 0, 0, 0], ["Au", "8j", 0.2333, 0.3377, 0.6628]]}}, "values": {"formation_energy_eV_per_atom": -0.016, "energy_above_hull_meV_per_atom": 50, "cohesive_energy_eV_per_atom": 3.42, "band_gap_eV": 0.0, "states_at_fermi_level_per_eV_per_atom": 0.27, "unenhanced_sommerfeld_coefficient_mJ_per_K2_per_mol_of_atoms": 0.63, "density_g_per_cm3": 15.07, "volume_Å3_per_atom": 16.25, "magnetic_order": "none", "formation_energy_with_spin_orbit_eV_per_atom": -0.021, "band_gap_with_spin_orbit_eV": 0.0, "states_at_fermi_level_with_spin_orbit_per_eV_per_atom": 0.27, "dimensions_of_bonding": 3, "is_polar": false, "nearest_neighbours_Å": {"Cu–Au": 2.75, "Ag–Au": 2.8}, "neighbours": {"Cu": "9 Au at 2.75 to 2.91 Å, 2 Ag at 2.86 Å and 1 Cu at 2.87 Å [anticuboctahedron]", "Ag": "7 Au (2 at 2.80, 2 at 2.88 and 3 at 2.90 Å), 3 Ag (1 at 2.82 and 2 at 2.84 Å) and 2 Cu at 2.86 Å [cuboctahedron]", "Au1": "6 Ag (4 at 2.80 and 2 at 2.90 Å), 2 Cu at 2.84 Å and 4 Au at 2.85 Å [cuboctahedron]", "Au2": "4 Cu at 2.75 to 2.91 Å, 6 Au at 2.80 to 2.92 Å and 2 Ag at 2.88 and 2.90 Å [anticuboctahedron]"}, "lowest_mixture_of_other_formulas": [{"formula": "CuAgAu2", "space_group": "P4/mmm", "share_of_atoms": 0.593, "formation_energy_eV_per_atom": -0.069, "structure_is_from": "Alexandria"}, {"formula": "AgAu3", "space_group": "Pm-3m", "share_of_atoms": 0.222, "formation_energy_eV_per_atom": -0.06, "structure_is_from": "the Materials Project"}, {"formula": "Cu4AgAu5", "space_group": "P4/mmm", "share_of_atoms": 0.185, "formation_energy_eV_per_atom": -0.061, "structure_is_from": "Alexandria"}], "energy_above_that_mixture_meV_per_atom": 50}, "notes_on_the_results": {"notes": ["No lower state came from starting with parallel spins."]}, "run_times": {"relaxation_and_ground_state": ["The learned potential PET-MAD, first guess at the structure, which DFT may not use (9 atoms): 20 s on 4 vCPUs (AMD EPYC).", "r²SCAN single point, 2 runs (9 atoms): 22 s (75 k-points, spin-polarised) and 25 s (245 k-points, light settings) on 4 vCPUs (Intel Xeon).", "r²SCAN single point, 3 runs (9 atoms): from 7 s (640 k-points) to 12 s (245 k-points, spin-polarised, light settings) on 16 vCPUs, summing to 28 s.", "r²SCAN relaxation, 2 runs (9 atoms): 17 s (640 k-points, 6 steps) and 20 s (320 k-points, 4 steps) on 16 vCPUs.", "r²SCAN single point with band energies (9 atoms, 320 k-points, bands at 441 k-points): 29 s on 16 vCPUs (Intel Xeon).", "r²SCAN single point with density of states (9 atoms, 147 k-points, 1,176-point k-mesh for the density of states): 20 s on 16 vCPUs (Intel Xeon).", "r²SCAN+SOC single point with density of states (9 atoms, 147 k-points, 1,176-point k-mesh for the density of states): 30 s on 16 vCPUs (AMD EPYC).", "Together these used 43 vCPU-minutes."]}}